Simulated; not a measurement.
{"formula": "ZnGa2O4", "space_group": "Fd-3m", "property": "point defect", "of": {"defect": "O vacancy"}, "method": {"name": "DD-RSH-CAM supercell at one k-point, with the atoms held where r²SCAN left them after a search in PBEsol, and corrected for its size", "program": "VASP 6.6.1, with our DFT code for the band gap and the permittivities, and pydefect 0.10.1 for the correction", "known_error": "Seven anion vacancies' levels were 0.2 eV from measured ones on average."}, "notes": ["Charges from +2 to 0 were calculated, in a supercell of 84 atoms whose images lie 10.2 Å apart. There, at one mean-value k-point, away from Γ, VASP relaxed seven defect structures with PBEsol, and then, with r²SCAN, the best at each charge that the defect held. A relaxation stops, often at its first step in the second functional, once it is predicted to gain under 4 meV more in the first or 8 meV in the second, and that gain is counted. One that runs out of steps may have up to 50 meV left. The size correction (after Kumagai and Oba) uses a static permittivity of 10.5.", "The remaining notes are on the crystal's structure and ground state.", "The gap in r²SCAN is typically 20 to 30% too narrow, by our tests."], "caution": "Some of these results are doubtful; see the notes after them.", "values": {"host_band_gap_eV": 5.84, "stable_charges": [2, 1, 0], "further_charges_may_be_stable": true, "transition_levels": [{"charges": "+2/+1", "above_valence_band_eV": 4.2, "below_conduction_band_eV": 1.64}, {"charges": "+1/0", "above_valence_band_eV": 4.2, "below_conduction_band_eV": 1.64}]}, "structure": {"origin_choice": 2, "cell": {"a": 8.328}, "sites": [["Zn", "8a", 0.125, 0.125, 0.125], ["Ga", "16d", 0.5, 0.5, 0.5], ["O", "32e", 0.2616, 0.2616, 0.2616]], "relaxed_in": "r²SCAN", "starting_structure": "a calculated one from the Materials Project"}, "ground_state": {"method": "r²SCAN", "program": "our DFT code", "energy_above_hull_meV_per_atom": 0, "magnetic_order": "none"}, "notes_on_the_results": {"notes": ["VASP then ran DD-RSH-CAM on three of the defect's structures and on the perfect cell, with the atoms held. Those are the states that were stable in r²SCAN or might become so, and the hybrid hasn't tested any other charge. The valence-band top is the perfect cell's highest level, moved by r²SCAN's step from its k-point to the true top, and the gap of 5.8 eV is DD-RSH-CAM's by our DFT code. DD-RSH-CAM's share of exact exchange falls from 100% at short range to 26% at long range, which is the inverse of the crystal's electronic permittivity, and is half way between at 0.3 Å.", "As the Fermi level rises through the gap, the defect's charge goes from +2 to +1, then 0. (+2/+1) lies 4.20 eV above the valence-band top and 1.64 eV below the conduction-band bottom. (+1/0) lies 4.20 eV above the valence-band top and 1.64 eV below the conduction-band bottom. No negative state was found to be stable in the gap.", "Counting from the valence-band top, the study from r²SCAN's energies, in HSE06's gap of 4.4 eV, has (+2/0) at 3.02 eV. That puts (+2/0) 1.38 eV below HSE06's conduction-band bottom.", "At a charge of +2, its nearest Zn (at first 1.97 Å away) moves about 0.5 Å outwards, and its 3 nearest Ga (at first 1.99 Å away) move about 0.2 Å outwards. At a charge of +1, with one unpaired electron and 57% of the atoms' spin on one Zn, three O and three Ga, its nearest Zn (at first 1.97 Å away) moves about 0.05 Å outwards, and its 3 nearest Ga (at first 1.99 Å away) move about 0.1 Å outwards. At a charge of 0, its nearest Zn (at first 1.97 Å away) moves about 0.3 Å inwards, and its 3 nearest Ga (at first 1.99 Å away) move about 0.05 Å inwards.", "No run was made at a negative charge, since the search stops where PBEsol shows no level of the defect's own for more electrons, so such a state isn't ruled out.", "The charge +1 is stable by only 0.01 eV, which is within this method's error, so it may not be stable at all. In our tests on nine oxides of Zn, Cd or main-group metals, DD-RSH-CAM's gap was always wider than the measured one, by 0.7 eV on average. So this gap may be too wide, and levels may lie nearer one edge or both than is given.", "The remaining notes are on the crystal's structure and ground state.", "Learned potentials relaxed some other structures of this formula and put them higher, and DFT didn't calculate them, so one may still be lower."]}, "run_times": {"this_property": ["Our DFT code, r²SCAN DFPT permittivity and Born charges with their ground state (14 atoms, 4×4×4 k-mesh, 4×4×4 k-mesh for the density and further k-points of its own for the field's response): 36 s on 4 vCPUs (AMD EPYC 7R43).", "Our DFT code, RPA@r²SCAN dielectric matrix at one q-point with its ground state (14 atoms, 4 k-points, 1,296 empty bands, 150 eV screening cutoff): 13 s on 16 vCPUs (AMD EPYC).", "Our DFT code, DD-RSH-CAM single point (14 atoms, 4×4×4 k-mesh): 22 s on 16 vCPUs (AMD EPYC).", "Our DFT code, DD-RSH-CAM's screened stand-in single point with band energies (14 atoms, 4×4×4 k-mesh, bands at 1 k-point): 24 s on 16 vCPUs (AMD EPYC).", "Our DFT code, r²SCAN single point (14 atoms, 4×4×4 k-mesh): 5 s on 4 vCPUs (Intel Xeon Platinum 8259CL).", "Our DFT code, HSE06 single point with band energies (14 atoms, 4×4×4 k-mesh, bands at 1 k-point): 22 s on 16 vCPUs (AMD EPYC).", "Our DFT code, r²SCAN single point with band energies (14 atoms, 5×5×5 k-mesh, bands at 4 k-points): 6 s on 4 vCPUs (AMD EPYC).", "Our DFT code, r²SCAN DFPT Γ-point phonons, permittivity and Born charges with their ground state (14 atoms, 4×4×4 k-mesh, 4×4×4 k-mesh for the density and further k-points of its own for the field's response): 13 s on 16 vCPUs (AMD EPYC).", "pydefect, finite-size charge corrections, 8 runs: 2 s each on 4 vCPUs, summing to 16 s.", "Its runs, timed or not, include those on the perfect crystal, and the semilocal search for the defect's structures."]}}